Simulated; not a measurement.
{"formula": "LiCa2C3H", "space_group": "P4/mbm", "property": "point defect", "of": {"defect": "C vacancy", "site": ["C", "2d", 0, 0.5, 0]}, "method": {"name": "HSE06 supercell at one k-point, with the atoms held where r²SCAN left them after a search in PBEsol, and corrected for its size", "program": "VASP 6.6.1, with our DFT code for the band gap and the permittivities, our DFT code for the step to the valence-band top, and pydefect 0.10.1 for the correction", "known_error": "This sort of defect wasn't checked systematically, but donors' levels deeper than 0.1 eV were 0.3 eV from measured ones on average, and anion vacancies' 0.5 eV. Any check of this hybrid's levels against measurement, here or in the notes, used r²SCAN's step from the supercell's highest filled level to the valence-band top. None was repeated with the hybrid's own step, which is used here. That step is calculated in our DFT code, and is taken to be the same in VASP."}, "notes": ["Each charge's spin was chosen at a k-point that splits degenerate levels, and in PBEsol unless another came close there, so a higher one may be the true one.", "The remaining notes are on the crystal's structure and ground state.", "The gap in r²SCAN is typically 20 to 30% too narrow, by our tests."], "caution": "Some of these results are doubtful; see the notes after them.", "values": {"host_band_gap_eV": 2.0, "stable_charges": [2, 1, 0, -1, -2], "transition_levels": [{"charges": "+2/+1", "above_valence_band_eV": 1.0, "below_conduction_band_eV": 0.99}, {"charges": "+1/0", "above_valence_band_eV": 1.19, "below_conduction_band_eV": 0.8}, {"charges": "0/-1", "above_valence_band_eV": 1.62, "below_conduction_band_eV": 0.38}, {"charges": "-1/-2", "above_valence_band_eV": 1.83, "below_conduction_band_eV": 0.16}]}, "structure": {"cell": {"a": 6.792, "c": 3.75}, "sites": [["Li", "2a", 0, 0, 0], ["Ca", "4h", 0.1815, 0.6815, 0.5], ["C", "2d", 0, 0.5, 0], ["C", "4g", 0.3624, 0.8624, 0], ["H", "2b", 0, 0, 0.5]], "relaxed_in": "r²SCAN", "starting_structure": "a measured one from the Crystallography Open Database"}, "ground_state": {"method": "r²SCAN", "program": "our DFT code", "energy_above_hull_meV_per_atom": 0, "magnetic_order": "none"}, "notes_on_the_results": {"notes": ["Charges from +2 to −2 were calculated, in a supercell of 56 atoms whose images lie 9.6 Å apart. There, at one mean-value k-point, away from Γ, VASP relaxed 16 defect structures with PBEsol, and then, with r²SCAN, the best at each charge that the defect held. A relaxation stops, often at its first step in the second functional, once it is predicted to gain under 4 meV more in the first or 8 meV in the second, and that gain is counted. One that runs out of steps may have up to 50 meV left. The size correction (after Kumagai and Oba) uses a static permittivity of 13 to 45 by axis. Of two sites it is on the one that is lowest at a charge of 0, by 0.00 eV in PBEsol. Its other charges were started only there, and on another site its levels may differ.", "VASP then ran HSE06 on five of the defect's structures and on the perfect cell, with the atoms held. Those are the states that were stable in r²SCAN or might become so, and the hybrid hasn't tested any other charge. The valence-band top is the perfect cell's highest level, moved by HSE06's own step from its k-point to the true top, and the gap of 2.0 eV is HSE06's by our DFT code. The step from the perfect cell's highest filled level to the valence-band top is 0.66 eV, by two HSE06 runs in our DFT code on r²SCAN's structures: the perfect supercell at its one k-point, and the crystal's own cell on a k-mesh. Having only one k-point shifts that level, usually downwards through the exact exchange, and counting the step from it cancels that error.", "As the Fermi level rises through the gap, the defect's charge goes from +2 to +1, then 0, then −1, then −2. (+2/+1) lies 1.00 eV above the valence-band top and 0.99 eV below the conduction-band bottom. (+1/0) lies 1.19 eV above the valence-band top and 0.80 eV below the conduction-band bottom. (0/−1) lies 1.62 eV above the valence-band top and 0.38 eV below the conduction-band bottom. (−1/−2) lies 1.83 eV above the valence-band top and 0.16 eV below the conduction-band bottom.", "Counting from the valence-band top, the study from r²SCAN's energies, in the same gap, has (+2/+1) at 0.96 eV; (+1/0) at 1.12 eV; (0/−1) at 1.58 eV; (−1/−2) at 1.79 eV.", "At a charge of 0, with two unpaired electrons and 45% of the atoms' spin on two C, its 2 nearest C (at first 1.32 Å away) move about 0.65 Å inwards, and two C have formed a bond of 1.38 Å. At a charge of −1, with one unpaired electron and 50% of the atoms' spin on two C, its 2 nearest C (at first 1.32 Å away) move about 0.6 Å inwards, and two C have formed a bond of 1.45 Å. At a charge of +1, with one unpaired electron and 68% of the atoms' spin on two C and two Ca, its 2 nearest C (at first 1.32 Å away) move about 0.65 Å inwards, and two C have formed a bond of 1.32 Å. At a charge of −2, its 2 nearest C (at first 1.32 Å away) move about 0.55 Å inwards, and two C have formed a bond of 1.54 Å. At a charge of +2, its 2 nearest C (at first 1.32 Å away) move about 0.7 Å inwards, and two C have formed a bond of 1.27 Å.", "That near the conduction-band bottom, and at so high a charge, (−1/−2) may not lie in the gap at all, given the error of the correction for the cell's size.", "The charges +1 and −1 are stable by 0.10 eV at most, which is within this method's error, so they may not all be stable."]}, "run_times": {"this_property": ["Our DFT code, r²SCAN single point (14 atoms, 48 k-points): 9 s on 4 vCPUs (Intel Xeon).", "Our DFT code, HSE06 single point with band energies (14 atoms, 54 k-points, bands at 4 k-points): 40 s on 16 vCPUs (Intel Xeon).", "Our DFT code, r²SCAN single point with band energies (14 atoms, 108 k-points, bands at 4 k-points): 13 s on 4 vCPUs (Intel Xeon).", "Our DFT code, r²SCAN DFPT Γ-point phonons, permittivity and Born charges with their ground state (14 atoms, 80 k-points, further k-points of its own for the field's response): 19 s on 16 vCPUs (AMD EPYC).", "Our DFT code, r²SCAN DFPT Γ-point phonons with their ground state (14 atoms, 350 k-points): 35 s on 16 vCPUs (AMD EPYC).", "pydefect, finite-size charge corrections, 19 runs: 2 to 3 s each on 4 vCPUs (AMD EPYC), summing to 48 s.", "Our DFT code, HSE06 single point of the perfect supercell for the step to the valence-band top (56 atoms, 1 k-point): 17 s on 16 vCPUs (Intel Xeon).", "Our DFT code, HSE06 single point with band edges for the step to the valence-band top (14 atoms, 112 k-points): 28 s on 16 vCPUs (Intel Xeon).", "Its runs, timed or not, include those on the perfect crystal, and the semilocal search for the defect's structures."]}}